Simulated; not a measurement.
{"formula": "C20H28CoNa2O26", "space_group": "P-1", "property": "band gap", "method": {"name": "HSE06, without phonons or spin–orbit coupling", "program": "dft", "known_error": "In our tests on 44 magnetic insulators of 3d metals, HSE06 missed the measured gap, mostly an edge of absorption, by 0.7 eV on average, and was usually too wide."}, "notes": ["Excitations within a partly filled d shell can absorb light far below this gap.", "Coordinates of k are in the reciprocal axes of the conventional cell.", "The remaining notes are on the crystal's structure and ground state.", "r²SCAN+U+rVV10 can choose the wrong magnetic order, or give one to a crystal that really has none.", "With a U, an order of the d orbitals can distort a crystal far more than it really does."], "caution": "The crystal's structure or ground state is in some doubt; see the notes after the results.", "structure": {"cell": {"a": 7, "b": 10.229, "c": 10.647, "alpha": 86.66, "beta": 71.75, "gamma": 78.1}, "sites": [["Na", "2i", 0.3179, 0.6727, 1], ["Co", "1a", 0, 0, 0], ["H", "2i", 0.0364, 0.1601, 0.5019], ["H", "2i", 0.0409, 0.0611, 0.7399], ["H", "2i", 0.0606, 0.2265, 0.0773], ["H", "2i", 0.1227, 0.4982, 0.7484], ["H", "2i", 0.1391, 0.2243, 0.9212], ["H", "2i", 0.2125, 0.9368, 0.7403], ["H", "2i", 0.2377, 0.3994, 0.0766], ["H", "2i", 0.2928, 0.0646, 0.2543], ["H", "2i", 0.3122, 0.3985, 0.9235], ["H", "2i", 0.3337, 0.9388, 0.0772], ["H", "2i", 0.3704, 0.5013, 0.2674], ["H", "2i", 0.4091, 0.9394, 0.9215], ["H", "2i", 0.4585, 0.9377, 0.2552], ["H", "2i", 0.4637, 0.8415, 0.504], ["C", "2i", 0.0388, 0.2784, 0.3286], ["C", "2i", 0.1089, 0.6131, 0.5781], ["C", "2i", 0.1321, 0.722, 0.3431], ["C", "2i", 0.1775, 0.4988, 0.6417], ["C", "2i", 0.1812, 0.6141, 0.4383], ["C", "2i", 0.3115, 0.3853, 0.5776], ["C", "2i", 0.3152, 0.5006, 0.3742], ["C", "2i", 0.3628, 0.2754, 0.6706], ["C", "2i", 0.3831, 0.3861, 0.4378], ["C", "2i", 0.4692, 0.7204, 0.6575], ["O", "2i", 0.0197, 0.8373, 0.3894], ["O", "2i", 0.0311, 0.2019, 0.9986], ["O", "2i", 0.093, 0.3025, 0.2082], ["O", "2i", 0.0961, 0.9977, 0.7981], ["O", "2i", 0.1035, 0.1664, 0.3752], ["O", "2i", 0.1975, 0.6999, 0.224], ["O", "2i", 0.2974, 0.2992, 0.7914], ["O", "2i", 0.3032, 0.9122, 0.9986], ["O", "2i", 0.3272, 0.4372, 0.0004], ["O", "2i", 0.4047, 0.0005, 0.1954], ["O", "2i", 0.4047, 0.8365, 0.6122], ["O", "2i", 0.4109, 0.6964, 0.7758], ["O", "2i", 0.4701, 0.1625, 0.6233]], "relaxed_in": "r²SCAN+U+rVV10 (U = 2.3 eV on Co)", "starting_structure": "a measured one from the Crystallography Open Database"}, "values": {"band_gap_eV": 2.85, "gap_type": "direct", "valence_top_at": "zone-boundary point k = (0, 0.5, 0)", "conduction_bottom_at": "zone-boundary point k = (0, 0.5, 0)", "least_direct_gap_eV": 2.85, "sizes_of_the_largest_moments_within_atomic_spheres_μB": {"Co": 2.65}}, "ground_state": {"method": "r²SCAN+U+rVV10", "program": "dft", "energy_above_hull_meV_per_atom": 89, "band_gap_eV": 2.02, "magnetic_order": "ferromagnetic", "kind_of_order_is_decided_in_this_method": false}, "notes_on_the_results": {"notes": ["Both edges belong to the minority spin.", "The valence bands are as high at the zone-boundary point k = (0, 0.5, −0.5), to within 0.01 eV.", "The remaining notes are on the crystal's structure and ground state.", "Its volume ends 6% smaller than in the measured structure from which it began. The calculation leaves out thermal and zero-point expansion.", "The crystal's relaxation began in space group C2/m with 77 atoms in the primitive cell, and didn't keep that symmetry.", "The magnetic order is undecided, since the lowest states are too close to rank with confidence. The spins lie 7.0 Å or more apart and hardly couple, so they would be paramagnetic at all but the lowest temperatures."]}, "run_times": {"this_property": ["HSE06 single point with band energies (77 atoms, 12 k-points, bands at 6 k-points, spin-polarised): 97 s on 32 vCPUs (AMD EPYC)."]}}